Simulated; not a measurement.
{"formula": "BiF3", "space_group": "P-3c1", "property": "phonon spectrum", "method": {"name": "harmonic phonons by finite displacements in r²SCAN", "program": "Our DFT code for the forces and phonopy 4.13 for the interpolation, with our own scripts for the force constants and sums", "known_error": "In our tests of r²SCAN, 11 of 136 crystals with a measured structure had an imaginary mode, and in 7 crystals whose lowest mode was at 20i to 73i cm⁻¹, VASP's lay within 9 cm⁻¹ of it."}, "notes": ["The force constants are from frozen waves at 4 distinct wavevectors, on a superlattice that is at least 14 Å across.", "The LO–TO splitting is from Born charges and ε∞ found by perturbation theory in our DFT code with r²SCAN.", "The zone's boundary is listed only where a wave doubles the cell.", "The dispersion's lines are in the reciprocal axes of the conventional cell, and run from Γ up to the wave that doubles the primitive cell. A point with * is interpolated, which is least sure for the lowest branches, and can make a real mode imaginary. At ζ = 0 the longitudinal modes have their shift for that direction.", "A negative frequency is an imaginary one.", "The vibrations are calculated without spin–orbit coupling, which can shift them with such heavy atoms.", "The remaining notes are on the crystal's structure and ground state.", "Without spin–orbit coupling, the gap in r²SCAN of a compound of Pb, Bi or Po can be far wider than the real one, as it is in PbTe and Bi₂Te₃.", "With spin–orbit coupling a gap in r²SCAN is usually too narrow, so it needn't be nearer the real one than the gap without."], "caution": "Some of these results are doubtful; see the notes after them.", "values": {"has_imaginary_modes": true, "most_imaginary_frequency_cm-1": -81, "most_imaginary_at": "Γ", "highest_frequency_cm-1": 448, "optical_frequencies_at_gamma_cm-1": [-81, -15, -15, -11, 35, 50, 50, 73, 73, 82, 82, 87, 87, 92, 99, 109, 109, 119, 135, 135, 137, 143, 145, 145, 149, 173, 173, 175, 175, 175, 191, 191, 194, 203, 203, 206, 206, 207, 210, 222, 222, 235, 242, 246, 251, 251, 267, 267, 267, 267, 286, 296, 296, 321, 321, 327, 331, 331, 336, 337, 337, 345, 345, 389, 424, 424, 432, 439, 439], "frequencies_at_zone_boundary_cm-1": {"M": [-39, -16, 14, 18, 40, 41, 51, 57, 58, 66, 78, 78, 88, 99, 102, 103, 105, 107, 116, 117, 117, 123, 123, 136, 138, 142, 152, 155, 160, 163, 171, 175, 185, 194, 194, 195, 202, 207, 224, 234, 236, 237, 246, 246, 248, 253, 260, 261, 273, 274, 275, 275, 283, 292, 293, 297, 300, 305, 310, 314, 316, 330, 332, 360, 375, 380, 412, 416, 419, 435, 440, 447], "L": [-14, -14, 21, 21, 46, 46, 54, 54, 64, 64, 71, 71, 96, 96, 104, 104, 113, 113, 125, 125, 137, 137, 146, 146, 150, 150, 154, 154, 157, 157, 174, 174, 196, 196, 217, 217, 222, 222, 231, 231, 241, 241, 251, 251, 263, 263, 267, 267, 272, 272, 280, 280, 289, 289, 296, 296, 302, 302, 307, 307, 334, 334, 339, 339, 342, 342, 421, 421, 426, 426, 433, 433], "A": [11, 11, 11, 11, 19, 19, 37, 37, 37, 37, 73, 73, 95, 95, 95, 95, 105, 105, 118, 118, 118, 118, 150, 150, 163, 163, 163, 163, 163, 163, 186, 186, 196, 196, 196, 196, 205, 205, 236, 236, 236, 236, 248, 248, 253, 253, 253, 253, 274, 274, 274, 274, 294, 294, 310, 310, 310, 310, 318, 318, 337, 337, 337, 337, 339, 339, 429, 429, 429, 429, 430, 430]}, "dispersion_cm-1": {"(ζ, 0, 0)": {"ζ = 0": [-81, -15, -15, -11, 0, 0, 0, 35, 50, 61, 73, 82, 82, 87, 87, 92, 99, 109, 109, 119, 135, 135, 137, 141, 143, 145, 149, 173, 173, 175, 175, 175, 191, 191, 194, 200, 203, 206, 206, 207, 210, 222, 222, 235, 242, 246, 251, 251, 266, 267, 267, 267, 286, 296, 296, 307, 321, 327, 329, 331, 331, 336, 337, 345, 345, 389, 417, 424, 428, 432, 439, 439], "ζ = 1/4*": [-66, -11, 14, 22, 28, 36, 47, 53, 59, 61, 64, 78, 84, 87, 88, 96, 104, 105, 115, 116, 125, 128, 132, 137, 143, 147, 153, 158, 166, 166, 171, 176, 190, 190, 198, 198, 200, 206, 217, 218, 221, 231, 240, 245, 246, 250, 253, 255, 266, 266, 274, 276, 282, 294, 297, 299, 302, 310, 319, 321, 327, 336, 344, 355, 360, 387, 415, 420, 424, 433, 440, 444], "ζ = 1/2": [-39, -16, 14, 18, 40, 41, 51, 57, 58, 66, 78, 78, 88, 99, 102, 103, 105, 107, 116, 117, 117, 123, 123, 136, 138, 142, 152, 155, 160, 163, 171, 175, 185, 194, 194, 195, 202, 207, 224, 234, 236, 237, 246, 246, 248, 253, 260, 261, 273, 274, 275, 275, 283, 292, 293, 297, 300, 305, 310, 314, 316, 330, 332, 360, 375, 380, 412, 416, 419, 435, 440, 447]}, "(ζ, ζ, 0)": {"ζ = 0": [-81, -15, -15, -11, 0, 0, 0, 35, 50, 61, 73, 82, 82, 87, 87, 92, 99, 109, 109, 119, 135, 135, 137, 141, 143, 145, 149, 173, 173, 175, 175, 175, 191, 191, 194, 200, 203, 206, 206, 207, 210, 222, 222, 235, 242, 246, 251, 251, 266, 267, 267, 267, 286, 296, 296, 307, 321, 327, 329, 331, 331, 336, 337, 345, 345, 389, 417, 424, 428, 432, 439, 439], "ζ = 1/3*": [-35, -22, -22, 28, 28, 44, 49, 49, 58, 70, 70, 75, 92, 101, 101, 106, 117, 117, 118, 121, 123, 123, 132, 132, 141, 141, 145, 147, 162, 162, 169, 169, 178, 194, 202, 204, 204, 205, 230, 230, 235, 242, 242, 245, 245, 262, 262, 265, 266, 268, 268, 268, 289, 289, 299, 299, 309, 309, 311, 318, 322, 325, 325, 370, 374, 374, 410, 410, 413, 437, 437, 448], "ζ = 1/2": [-39, -16, 14, 18, 40, 41, 51, 57, 58, 66, 78, 78, 88, 99, 102, 103, 105, 107, 116, 117, 117, 123, 123, 136, 138, 142, 152, 155, 160, 163, 171, 175, 185, 194, 194, 195, 202, 207, 224, 234, 236, 237, 246, 246, 248, 253, 260, 261, 273, 274, 275, 275, 283, 292, 293, 297, 300, 305, 310, 314, 316, 330, 332, 360, 375, 380, 412, 416, 419, 435, 440, 447]}, "(0, 0, ζ)": {"ζ = 0": [-15, -15, -11, 0, 0, 0, 35, 44, 50, 50, 73, 73, 82, 82, 87, 87, 92, 109, 109, 119, 135, 135, 137, 143, 145, 145, 148, 173, 173, 175, 175, 175, 191, 191, 194, 203, 203, 206, 206, 206, 210, 222, 222, 235, 235, 246, 251, 251, 267, 267, 267, 267, 286, 296, 296, 321, 321, 327, 331, 331, 336, 337, 337, 345, 345, 389, 424, 424, 424, 432, 439, 439], "ζ = 1/4*": [-18, -15, -15, 20, 20, 38, 40, 40, 51, 58, 61, 61, 72, 72, 91, 100, 100, 114, 114, 118, 134, 134, 145, 148, 149, 156, 156, 169, 169, 176, 183, 183, 184, 199, 199, 202, 205, 205, 208, 214, 221, 221, 242, 242, 242, 251, 252, 252, 263, 263, 278, 279, 289, 289, 299, 318, 318, 324, 324, 324, 331, 335, 335, 342, 342, 374, 425, 425, 427, 432, 436, 436], "ζ = 1/2": [11, 11, 11, 11, 19, 19, 37, 37, 37, 37, 73, 73, 95, 95, 95, 95, 105, 105, 118, 118, 118, 118, 150, 150, 163, 163, 163, 163, 163, 163, 186, 186, 196, 196, 196, 196, 205, 205, 236, 236, 236, 236, 248, 248, 253, 253, 253, 253, 274, 274, 274, 274, 294, 294, 310, 310, 310, 310, 318, 318, 337, 337, 337, 337, 339, 339, 429, 429, 429, 429, 430, 430]}}, "density_of_states": {"bin_width_cm-1": 25, "percent_of_modes": [2, 5, 5, 5, 8, 7, 7, 5, 6, 7, 8, 8, 6, 5, 2, 1, 4, 5], "percent_imaginary": 2.5}, "mean_frequency_cm-1": null, "zero_point_energy_meV_per_atom": null, "vibrational_entropy_J_per_K_mol_atoms": null, "isochoric_heat_capacity_J_per_K_mol_atoms": null}, "structure": {"cell": {"a": 7.042, "c": 7.173}, "sites": [["Bi", "6f", 0.3456, 0, 0.25], ["F", "2a", 0, 0, 0.25], ["F", "4d", "1/3", "2/3", 0.1811], ["F", "12g", 0.0644, 0.3749, 0.9203]], "relaxed_in": "r²SCAN", "starting_structure": "a calculated one from the Materials Cloud three-dimensional crystals database, as copied in the data set Massive Atomic Diversity"}, "ground_state": {"method": "r²SCAN", "program": "our DFT code", "energy_above_hull_meV_per_atom": 11, "magnetic_order": "none"}, "notes_on_the_results": {"notes": ["There are imaginary modes at 3 of the 4 wavevectors that were calculated. The lowest calculated mode is 81i cm⁻¹ at Γ. It has 80% of its kinetic energy on F and 20% on Bi. F moves furthest. So the crystal would distort at 0 K, unless zero-point motion prevents it. Heat can make such a structure stable, which harmonic phonons can't show.", "The optical frequencies at Γ are without the shift of the longitudinal modes, which takes none above the highest.", "The sums over the modes don't count as values, since they need every mode to be real. With every imaginary mode, which is 2.5% of all, taken as a real one of the same size, the sums over the zone give a mean frequency of 208 cm⁻¹, a zero-point energy of 38.7 meV per atom, and at 298 K an entropy of 32.2 and a heat capacity of 22.5 J/(K·mol of atoms). The lowest gap in the spectrum runs from 389 to 410 cm⁻¹.", "The remaining notes are on the crystal's structure and ground state.", "The crystal lies 11 meV per atom above another structure of this formula, in space group Pnma."]}, "run_times": {"this_property": ["Our DFT code, r²SCAN single point (24 atoms, 48 k-points): 15 s on 4 vCPUs (AMD EPYC).", "Our DFT code, r²SCAN single point, 58 runs: from 12 s (24 atoms, 48 k-points) to 52 s (48 atoms, 24 k-points) on 16 vCPUs, summing to 30 min.", "Our DFT code, r²SCAN DFPT permittivity and Born charges with their ground state (24 atoms, 48 k-points, further k-points of its own for the field's response): 16 s on 16 vCPUs (AMD EPYC).", "phonopy, phonon spectrum and thermal properties from given force constants (24 atoms): 9 s on 4 vCPUs (AMD EPYC).", "phonopy, phonon density of states from given force constants (24 atoms): 4 s on 4 vCPUs (AMD EPYC).", "phonopy, phonon dispersion from given force constants (24 atoms): 2 s on 4 vCPUs (AMD EPYC).", "Together these used 8.0 vCPU-hours."]}}